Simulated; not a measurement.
{"formula": "InP", "space_group": "F-43m", "property": "point defect", "of": {"defect": "Ca on In's site"}, "method": {"name": "DD-RSH-CAM supercell at one k-point, with the atoms relaxed from where r²SCAN+rVV10 left them after a search in PBEsol, and corrected for its size, with r²SCAN+rVV10's changes of energy in a larger supercell of 128 atoms", "program": "VASP 6.6.1, with our DFT code for the band gap and the permittivities, and pydefect 0.10.1 for the correction", "known_error": "Four deep acceptors' levels were 0.4 to 1.2 eV deeper than measured; those tests had no larger supercell and no relaxation in the hybrid. This method failed a later check on impurities of many sorts, though it would have passed without the cases in Ge. It missed 6 of 24 measured levels, and we allowed at most a fifth. With each missed one put at a band edge, it was off by 19% of the gap on average, and a guess of mid-gap by 28%. That leaves out 82 more, which it hadn't settled or hadn't been run for. Of the 17 in hosts other than Ge it missed 3, and was off by 14%, against that guess's 25%."}, "notes": ["Charges from +3 to −1 were calculated, in a supercell of 54 atoms whose images lie 12.5 Å apart. There, at one mean-value k-point, away from Γ, VASP relaxed 18 defect structures with PBEsol, and then, with r²SCAN+rVV10, the best at each charge that the defect held. A relaxation stops, often at its first step in the second functional, once it is predicted to gain under 4 meV more in the first or 8 meV in the second, and that gain is counted. One that runs out of steps may have up to 50 meV left. The size correction (after Kumagai and Oba) uses a static permittivity of 12.5.", "Only the nearest neighbours are listed, so longer bonds may be left out."], "caution": "Some of these results are doubtful; see the notes after them.", "values": {"host_band_gap_eV": 1.46, "stable_charges": [0, -1], "transition_levels": [{"charges": "0/-1", "above_valence_band_eV": null, "below_conduction_band_eV": null}]}, "structure": {"cell": {"a": 5.886}, "sites": [["In", "4a", 0, 0, 0], ["P", "4c", 0.25, 0.25, 0.25]], "relaxed_in": "r²SCAN+rVV10", "starting_structure": "a measured one from the Crystallography Open Database"}, "ground_state": {"method": "r²SCAN+rVV10", "program": "our DFT code", "energy_above_hull_meV_per_atom": 0, "magnetic_order": "none"}, "notes_on_the_results": {"notes": ["VASP then relaxed the perfect cell and six of the defect's structures in DD-RSH-CAM, on the same lattice but without dispersion forces. The perfect cell's atoms hardly moved. The valence-band top is the perfect cell's highest level, moved by r²SCAN's step from its k-point to the true top, and the gap of 1.5 eV is DD-RSH-CAM's by our DFT code. DD-RSH-CAM's share of exact exchange falls from 100% at short range to 10% at long range, which is the inverse of the crystal's electronic permittivity, and is half way between at 0.4 Å.", "A carrier is widely spread in the hybrid. In so small a cell its exchange with itself and the size correction then make its level too deep, so that isn't settled. In our tests such acceptors came out 0.15 to 0.35 eV deeper than measured.", "With r²SCAN+rVV10, VASP also relaxed the states that are stable or nearly so in a larger supercell, of 128 atoms whose images lie 16.6 Å apart, and corrected them likewise. That changed their energies by −0.02 eV at 0 and −0.06 eV at −1. DD-RSH-CAM wasn't run in that cell, and its energies at those charges are given the same changes. A still larger cell might move a level by up to as much again, either way.", "As the Fermi level rises through the gap, the defect's charge goes from 0 to −1. (0/−1) isn't settled, and came out 0.29 eV above the valence-band top and 1.16 eV below the conduction-band bottom. No positive state was found to be stable in the gap (though the crossing (+2/0) lies only 0.29 eV inside the valence band).", "Counting from the valence-band top, the study from r²SCAN+rVV10's energies, in HSE06's gap of 1.4 eV, has (0/−1) at 0.09 eV. That puts (0/−1) 1.33 eV below HSE06's conduction-band bottom.", "At a charge of −1, it has 4 P at 2.66 to 2.69 Å, where In had 4 P at 2.55 Å. At a charge of 0, with one unpaired electron and 61% of the atoms' spin on three P, it has 4 P at 2.72 Å, where In had 4 P at 2.55 Å, and lies 0.5 Å off the site.", "At a charge of +1 it can rearrange, but the best such structure that was found misses being stable by 0.71 eV where it comes nearest: it has 4 P at 2.64 to 2.86 Å and 1 In at 3.17 Å, where In had 4 P at 2.55 Å, and lies 1.4 Å off the site, and one P atom has moved 1.4 Å towards the defect's site, and two P have formed a bond of 2.28 Å.", "The defect's own relaxation in DD-RSH-CAM gained 0.02 eV at +3, 0.04 eV at +2, 0.02 eV at +1, 0.01 eV at 0 and 0.01 eV at −1. At a charge of 0 a carrier has a wide orbital, which in so small a cell gains up to 0.17 eV too much by exchange with itself, so it may be bound that much less.", "The following capture's numbers are only for information, and aren't settled, since its level isn't. At a charge of 0 the defect can capture an electron from the conduction-band bottom, which frees 1.16 eV. The atoms then move, by 4.2 amu^½ Å in mass-weighted distance, and give 0.22 eV to phonons, so the emission peaks at 0.95 eV. Of that relaxation, 0.03 eV is the correction for the cell's size, mostly for the ions' polarisation beyond it. The motion and its forces are only those within the cell. By the forces that set off that motion, the phonons' mean energy is 19 meV, and so the Huang–Rhys factor is 11. That makes the band 0.15 eV wide at half its height in the cold, and 0.25 eV at 300 K. The two states' parabolas cross 1.0 eV up, which is the classical barrier to capture without light. Any error in DD-RSH-CAM's gap passes into these energies.", "The functionals r²SCAN+rVV10, HSE06 and DD-RSH-CAM agree that this defect can turn negative (an acceptor level), and that it is stable at a charge of 0 and −1. A level counts here however deep it is, and needn't dope the crystal. No level has a value in two of them. These results aren't independent: each hybrid starts from r²SCAN+rVV10's structures and spins and tries no other charge, and r²SCAN+rVV10 takes HSE06's band edges.", "Across a series of dopants on In's site in this crystal, r²SCAN+rVV10, HSE06 and DD-RSH-CAM mostly agree on the trend of the levels that all three give as values. Among 12 dopants, 31 pairs of those levels have the same charges and lie at least 5% of the gap apart in some functional, and all three put 28 of these pairs in the same order. That leaves out any level that one of them doesn't settle, on which they may agree less. On whether a dopant can turn positive, negative, both or neither anywhere in the gap, they agree for 19 of the 21 whose stable charges all three give.", "The remaining notes are on the crystal's structure and ground state.", "At its size, the gap in r²SCAN+rVV10 is typically 20 to 40% too narrow, by our tests, and can be under half the real one."]}, "run_times": {"this_property": ["Our DFT code, r²SCAN DFPT permittivity and Born charges with their ground state (2 atoms, 432 k-points, 2,000-point k-mesh for the density and further k-points of its own for the field's response): 9 s on 4 vCPUs (Intel Xeon).", "Our DFT code, RPA@r²SCAN dielectric matrix at one q-point with its ground state (2 atoms, 2×2×2 k-mesh, 458 empty bands, 150 eV screening cutoff): 2 s on 4 vCPUs (AMD EPYC).", "Our DFT code, DD-RSH-CAM single point (2 atoms, 7×7×7 k-mesh): 8 s on 16 vCPUs (AMD EPYC).", "Our DFT code, DD-RSH-CAM's screened stand-in single point with band energies (2 atoms, 7×7×7 k-mesh, bands at 2 k-points): 17 s on 16 vCPUs (AMD EPYC).", "Our DFT code, r²SCAN single point, 2 runs (2 atoms): 2 s (6×6×6 k-mesh) and 3 s (9×9×9 k-mesh) on 4 vCPUs (Intel Xeon).", "Our DFT code, r²SCAN single point with band energies, 3 runs (2 atoms): from 4 s (7×7×7 k-mesh, bands at 4 k-points) to 7 s (6×6×6 k-mesh, bands at 45 k-points) on 4 vCPUs, summing to 17 s.", "Our DFT code, HSE06 single point with band energies (2 atoms, 7×7×7 k-mesh, bands at 2 k-points): 11 s on 16 vCPUs (AMD EPYC).", "Our DFT code, r²SCAN DFPT Γ-point phonons, permittivity and Born charges with their ground state (2 atoms, 432 k-points, 2,000-point k-mesh for the density and further k-points of its own for the field's response): 14 s on 4 vCPUs (AMD EPYC).", "pydefect, finite-size charge corrections, 34 runs: 1 to 3 s each on 4 vCPUs, summing to 71 s.", "Its runs, timed or not, include those on the perfect crystal, and the semilocal search for the defect's structures."]}}